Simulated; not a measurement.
{"title": "Diffusion of Rh through RuAl, by Al vacancies", "series": ["Guests in RuAl, on the Al site", "Rh in intermetallic compounds, on a host atom's site"], "method": "Plane-wave PAW DFT in our DFT code, in a neutral periodic cell of the ideal crystal, of fixed size, at 0 K, with no zero-point energy or spin–orbit coupling. The learned potentials PET-MAD-S 1.6 and PET-OMat-S 1.0 proposed starting structures, and give none of the values. r²SCAN relaxed them with quicker settings: a 2×2×2 k-mesh, a smearing of 0.2 eV, coarser grids, larger cores for a host's late metals, and plane waves that fade out around 390 eV. r²SCAN's energies are single points at those structures, on a 5×5×5 mesh (interpolated from a coarser one) with that cutoff at 450 eV and a search for lower electronic and magnetic states, and are extrapolated from a smearing of 0.1 eV to none. PBEsol, RPBE and optB86b-vdW gave single points on the coarse mesh, with spin only where r²SCAN has moments and with those structures stretched to each one's own lattice, and take r²SCAN's correction for the mesh.", "search": "As the barrier was high, each potential led a search of its own. In the one that is kept, the potential found 13 forms and tried 58 paths between them. Over both, r²SCAN made 35 relaxations, screened the saddles that could matter by single points, and made 12 climbing-image elastic bands, from bent starts. No saddle's vibrations were calculated. The search allows one vacancy, within 5.4 Å of the guest, and at most one host atom on a wrong site, so it leaves out clusters of vacancies. This is diffusion through the perfect lattice, while in a real film grain boundaries are often much faster.", "definitions": "The migration barrier is the highest saddle of the lowest path found on which the guest can travel without end, over the defect's lowest form. The pair has to travel as a whole, so the vacancy must also get round the guest, or leave it and come back. A binding energy is positive where the two attract. The activation energies are the highest saddle over the lone guest on its site, with and without the cost of making the vacancy, and hold at low temperature while few guests are paired. But where a vacancy costs less than the binding energy, most guests on these sites are paired in equilibrium, so the one with equilibrium vacancies counts from the pair, and equals the migration barrier. Clusters aren't allowed for. A guest that prefers another sort of site has to pay that difference too. A removed host atom goes to a reservoir at either of two limits. Each is where the host meets that pure element (hexagonal close-packed Ru; face-centred cubic Al) or, if that comes first, where the other element's vacancies cost nothing. Each method has its own limits, which are named as in r²SCAN. These are outer bounds, which ignore antisites, the host's other compounds and any that the guest would form. A relaxation volume is by how much the defect would swell a free crystal, and directions are on the conventional cell's three axes.", "known_errors": "Against measurements, the main method's activation energies with equilibrium vacancies, taken at a pure element's chemical potential or midway between the two and not at these records' narrower limits, were 51% off on average (2.25 eV, and at worst 101% too high, for Mo in MoSi₂) for 10 cases in TiC, ZrC, NbC, NiAl, MoSi₂, TiSi₂, CoSi₂ and TiN, and 9 were too high. That misses our mark for the values. The other functionals erred alike. The cell's size and the search's limits explain a part. The rest, which wasn't tested, is probably that real samples are off stoichiometry, and diffuse by clusters of defects or along boundaries. So diffusion in a real film may be many decades faster. The barrier wasn't checked apart from the other terms. In tests, a final mesh 1.6 times as dense moved 9 barriers by 0.01 eV on average (0.4% of their size, and 0.03 eV at most), and 21 vacancies' formation energies by 0.03 eV on average (1.4% of their size, and 0.13 eV at most). Cells of twice the size moved 14 barriers by 0.09 eV on average (3.0% of their size, and 0.39 eV at most), and 12 vacancies' formation energies by 0.07 eV on average (2.3% of their size, and 0.29 eV at most). VASP in our DFT code's place moved 7 barriers by 0.01 eV on average (0.3% of their size, and 0.02 eV at most), and 4 vacancies' formation energies by 0.01 eV on average (0.3% of their size, and 0.02 eV at most). The search can miss a lower path or form. Of 53 routes that a test searched again, twice as hard and with other potentials, 4 ended with a saddle or a resting form over 0.1 eV lower, and 2 with one that much higher, by up to 23% of the barrier. Binding energies are less sure in proportion. The denser mesh moved 7 of them by 0.03 eV on average (9% of their size, and 0.06 eV at most), and the larger cells moved 10 by 0.04 eV (10%, and 0.14 eV at most).", "doubts": ["Some of these results are doubtful; see the notes after them."], "host": {"name": "RuAl", "structure": "CsCl type", "space_group": "Pm-3m (221)", "r²SCAN lattice constants, Å": [2.983, 2.983, 2.983], "r²SCAN bulk modulus, GPa": 220, "supercell": "108 sites, at least 12.66 Å from their images", "formation energy, eV per atom": {"r²SCAN": -0.71, "PBEsol": -0.63, "RPBE": -0.63, "optB86b-vdW": -0.63}, "r²SCAN mean Bader charges, e": {"Ru": -2.12, "Al": 2.12}, "r²SCAN chemical potentials, in eV from the pure elements'": {"Ru-rich": {"Ru": 0.0, "Al": -1.42}, "Al-rich": {"Ru": -1.42, "Al": 0.0}}}, "values": {"migration barrier, eV": {"r²SCAN": 3.72, "PBEsol": 3.89, "RPBE": 3.4, "optB86b-vdW": 3.65}, "vacancy's formation energy, eV": {"against pure Al": {"r²SCAN": 3.77, "PBEsol": 3.79, "RPBE": 3.54, "optB86b-vdW": 3.7}, "Ru-rich": {"r²SCAN": 2.35, "PBEsol": 2.54, "RPBE": 2.27, "optB86b-vdW": 2.45}, "Al-rich": {"r²SCAN": 3.77, "PBEsol": 3.79, "RPBE": 3.54, "optB86b-vdW": 3.7}}, "activation energy with equilibrium vacancies, eV": {"Ru-rich": {"r²SCAN": 5.32, "PBEsol": 5.6, "RPBE": 4.93, "optB86b-vdW": 5.3}, "Al-rich": {"r²SCAN": 6.74, "PBEsol": 6.86, "RPBE": 6.19, "optB86b-vdW": 6.55}}, "the lone vacancy": "It rebuilds itself, which gains 0.94 eV in r²SCAN with the quicker settings. Empty or shared site: Ru. An atom of Ru stands on a site of Al.", "binding energy of the lowest pair, eV": {"r²SCAN": 0.75, "PBEsol": 0.83, "RPBE": 0.75, "optB86b-vdW": 0.8}, "activation energy at a fixed concentration of vacancies, eV": {"r²SCAN": 2.97, "PBEsol": 3.06, "RPBE": 2.65, "optB86b-vdW": 2.85}, "the path's highest hop that moves the guest": {"note": "Only converged hops that the travel needs count here, and not any that merely lead to its start, so the printed path can have a higher one.", "in which": "the guest moves 2.36 Å", "its top over the lowest pair, eV": {"r²SCAN": 1.52, "PBEsol": 1.77, "RPBE": 1.5, "optB86b-vdW": 1.64}}, "directions": "That barrier is for travel in all three dimensions.", "agreement": "r²SCAN, PBEsol, RPBE and optB86b-vdW put the migration barrier from 3.40 to 3.89 eV, a spread of 13% of r²SCAN's value."}, "rates": {"about": "Each is log₁₀ of a rate in s⁻¹, as ν exp(−E/kT) with that functional's energy. ν is 4.4 THz, the frequency in a sine-shaped well of the limiting hop's r²SCAN height, length and mass. That leaves out the entropy and the number of equivalent hops, which can add two or more decades, and an error of 0.1 eV is 0.75 decades at 400 °C.", "one pair's passages over the highest saddle": {"100 °C": {"r²SCAN": -37.6, "PBEsol": -39.9, "RPBE": -33.3, "optB86b-vdW": -36.6}, "400 °C": {"r²SCAN": -15.2, "PBEsol": -16.5, "RPBE": -12.8, "optB86b-vdW": -14.7}, "800 °C": {"r²SCAN": -4.8, "PBEsol": -5.6, "RPBE": -3.3, "optB86b-vdW": -4.5}}}, "the lowest form, in r²SCAN": {"form": "The guest is on a site of Al, 0.26 Å from its centre. Empty or shared site: Ru (2.3 Å from the guest). An atom of Ru (2.6 Å from the guest) stands on a site of Al.", "guest's nearest atoms' distances, Å": {"Ru": [2.55, 2.55, 2.57, 2.6, 2.62, 2.68, 2.68, 2.71], "Al": [2.84, 2.85, 3.15, 3.15, 3.19]}, "guest's Bader charge, e": -0.32, "guest's Bader volume, Å³": 15.9, "guest's moment, μB": 0.12, "relaxation volume, Å³": -1.3, "atoms around the guest (x y z from it, Å)": "Ru -1.68 -1.31 -1.40; Ru 1.39 -1.31 1.69; Ru 1.36 1.70 -1.37; Ru -0.01 -2.60 0.01; Ru -1.61 -1.30 1.60; Ru 1.36 1.65 1.61; Ru -1.61 1.65 -1.37; Ru -1.55 1.60 1.55; Al 2.83 0.19 0.12; Al -0.12 0.19 -2.84; Al -0.13 0.20 3.14; Al -3.14 0.20 0.12; Al -0.13 3.19 0.12"}, "the highest saddle, in r²SCAN": {"on a hop in which": "an atom of Ru moves 2.9 Å", "that atom's nearest atoms' distances, Å": {"Ru": [2.29, 2.29, 2.39], "Rh": [2.54], "Al": [2.96, 2.96]}, "guest's nearest atoms' distances, Å": {"Ru": [2.54, 2.92, 2.92, 2.93, 2.95, 2.97, 3.26], "Al": [2.55, 2.55, 2.6, 2.6, 2.62, 2.62]}, "guest's Bader charge, e": -1.56, "guest's Bader volume, Å³": 20.3, "guest's moment, μB": 0.0, "relaxation volume, Å³": 3.4, "atoms around the guest (x y z from it, Å)": "Ru 0.00 1.54 -2.02; Al 1.53 -1.45 1.43; Al -1.53 -1.45 1.43; Al -1.48 1.53 1.48; Al 1.48 1.53 1.48; Al -1.54 -1.53 -1.47; Al 1.54 -1.53 -1.47; Ru -2.92 0.13 -0.11; Ru 2.92 0.13 -0.11; Ru 0.00 0.03 2.93; Ru 0.00 -2.95 -0.05; Ru 0.00 2.97 -0.11; Ru 0.00 -0.41 -3.23"}, "path": {"about": "Energies here are r²SCAN's with the quicker settings, over form A, which is the lowest with the final ones. These hops can be repeated without end, and each round advances the guest by 1.72 Å along [1 -1 1] on average.", "forms": {"A": {"energy, eV": 0.0, "form": "The guest is on a site of Al, 0.26 Å from its centre. Empty or shared site: Ru (2.3 Å from the guest). An atom of Ru (2.6 Å from the guest) stands on a site of Al."}, "B": {"energy, eV": 0.34, "form": "The guest is on a site of Ru, 0.05 Å from its centre. Empty or shared site: Al (2.6 Å from the guest). An atom of Ru (2.6 Å from the guest) stands on a site of Al."}, "C": {"energy, eV": 0.33, "form": "The guest is on a site of Ru, 0.05 Å from its centre. Empty or shared site: Al (2.6 Å from the guest). An atom of Ru (2.6 Å from the guest) stands on a site of Al."}, "D": {"energy, eV": 0.44, "form": "The guest is on a site of Al, 0.21 Å from its centre. Empty or shared site: Ru (2.4 Å from the guest). An atom of Ru (4.0 Å from the guest) stands on a site of Al."}, "E": {"energy, eV": 1.52, "form": "The guest is on a site of Al, 0.08 Å from its centre. Empty site: Al (4.1 Å from the guest)."}}, "hops": [{"from": "A", "to": "B", "in which": "the guest moves 2.33 Å", "top, eV": 1.74}, {"from": "B", "to": "C", "in which": "an atom of Al moves 3.04 Å", "top, eV": 2.85}, {"from": "C", "to": "D", "in which": "the guest moves 2.36 Å", "top, eV": 1.55}, {"from": "D", "to": "E", "in which": "an atom of Ru moves 2.36 Å", "top, eV": 1.91}, {"from": "E", "to": "D", "in which": "an atom of Ru moves 2.36 Å", "top, eV": 1.91}, {"from": "D", "to": "C", "in which": "the guest moves 2.36 Å", "top, eV": 1.55}, {"from": "C", "to": "B", "in which": "an atom of Al moves 3.04 Å", "top, eV": 2.85}, {"from": "B", "to": "B", "in which": "an atom of Ru moves 2.9 Å", "top, eV": 3.77}, {"from": "B", "to": "A", "in which": "the guest moves 2.33 Å", "top, eV": 1.74}]}, "notes_on_the_results": {"doubts": ["With the quicker settings r²SCAN also found a structure 0.44 eV under the lowest pair, in which two or more host atoms are on wrong sites. It isn't counted.", "A host atom's hop limits the path, and atoms can take wrong sites well under its top. Cycles with two host atoms on wrong sites weren't tried, so the barrier is an upper bound.", "The final run for the lone vacancy fell 0.07 eV into another electronic or magnetic state, and the atoms weren't relaxed again."]}, "run_times": ["r²SCAN relaxation of the perfect supercell, in our DFT code (108 atoms): 33 s on 16 vCPUs (AMD EPYC).", "r²SCAN single points at the full cutoff, on the fine mesh with a search for lower electronic states, and on the coarse mesh, in our DFT code, 3 runs (107 to 108 atoms): 670 to 1,224 s each on 16 vCPUs (AMD EPYC).", "single points in PBEsol, RPBE, optB86b-vdW, in our DFT code, 3 runs (107 to 108 atoms): 70 to 1,607 s each on 8 vCPUs (AMD EPYC, Intel Xeon).", "relaxations of a reference crystal or molecule in each functional, in our DFT code, 8 runs (1 to 2 atoms): 5 to 14 s each on 8 vCPUs (AMD EPYC).", "a search for forms and paths with the learned potential PET-MAD-S 1.6, which only proposes structures (107 atoms): 879 s on 8 vCPUs (AMD EPYC).", "a stretch of the search for the lowest path, which is many r²SCAN relaxations and elastic bands, in our DFT code, 7 runs (107 atoms): 5 to 5,293 s each on 16 vCPUs (AMD EPYC, Intel Xeon).", "a search for forms and paths with the learned potential PET-OMat-S 1.0, which only proposes structures (107 atoms): 683 s on 8 vCPUs (AMD EPYC).", "a stretch of the search for the lowest path, which is many r²SCAN relaxations and elastic bands, in our DFT code (107 atoms): 272 s on one H100.", "r²SCAN single points at the full cutoff, on the fine mesh with a search for lower electronic states, and on the coarse mesh, in our DFT code, 3 runs (107 atoms): 33 to 127 s each on one H100.", "single points in PBEsol, RPBE, optB86b-vdW, in our DFT code (107 atoms): 69 s on one H100.", "a search for single sites' forms with the learned potential PET-MAD-S 1.6, which only proposes structures, 2 runs (107 to 108 atoms): 88 to 123 s each on 4 vCPUs (AMD EPYC, Intel Xeon).", "r²SCAN relaxations of one site, in our DFT code, 2 runs (107 to 108 atoms): 65 to 180 s each on 8 vCPUs (AMD EPYC)."]}